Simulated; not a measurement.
{"formula": "Sc2(SO4)3", "space_group": "R-3c", "property": "Seebeck coefficient against doping and temperature", "of": {"carriers": "holes"}, "method": {"name": "Boltzmann equation at a constant relaxation time, on HSE06's bands with spin–orbit coupling, as our own script fitted them to its levels and r²SCAN's", "program": "The DFT code and BoltzTraP2 26.3.1", "known_error": "In our only tests with gaps over 1 eV in r²SCAN, on three oxides and TiCoSb, whose gaps reach 2.2 eV, it fell short of all 14 measured coefficients, typically by a third."}, "notes": ["BoltzTraP2 interpolated the bands from 16 k-points that symmetry leaves distinct, and misses further points near the edges by about 8 meV.", "Each mass is that of one parabolic band with as many holes and the same conductivity or Seebeck coefficient.", "The values without an axis are for grains of all orientations side by side.", "While one sign of carrier conducts, the coefficient depends on how the relaxation time changes with energy, and not on its length. The second set of values has scattering in proportion to the density of states, which in doped crystals missed measurements by more, nearly always falling short, and sometimes had the wrong sign.", "Doping only moves the Fermi level in the static crystal's bands, which is crude at 10²¹ per cm³. Phonon drag and polarons are left out, and whether the crystal can be so doped or so heated isn't calculated.", "The remaining notes are on the crystal's structure and ground state.", "The gap in r²SCAN is typically 20 to 30% too narrow, by our tests."], "caution": "Some of these results are doubtful; see the notes after them.", "structure": {"cell": {"a": 8.791, "c": 22.628}, "sites": [["Sc", "12c", 0, 0, 0.1438], ["S", "18e", 0.2865, 0, 0.25], ["O", "36f", 0.0284, 0.206, 0.9084], ["O", "36f", 0.0286, 0.2055, 0.1974]], "relaxed_in": "r²SCAN", "starting_structure": "a measured one from the Crystallography Open Database"}, "values": {"net_doping_per_cm3": [1e+18, 1e+19, 1e+20, 1e+21], "seebeck_coefficient_microvolt_per_K": {"300 K": [618, 421, 231, 87], "600 K": [741, 542, 346, 166], "900 K": [806, 607, 410, 219]}, "seebeck_coefficient_with_scattering_by_density_of_states_microvolt_per_K": {"300 K": [546, 349, 156, -7], "600 K": [660, 462, 264, 77], "900 K": [727, 529, 331, 138]}, "seebeck_coefficient_by_axis_microvolt_per_K": {"a": {"300 K": [610, 413, 222, 76], "600 K": [729, 531, 335, 154], "900 K": [795, 597, 399, 209]}, "c": {"300 K": [660, 463, 272, 127], "600 K": [780, 582, 385, 200], "900 K": [836, 638, 440, 246]}}, "conductivity_over_relaxation_time_1e18_per_ohm_m_s": {"300 K": [0.0086, 0.085, 0.78, 4.4], "600 K": [0.0036, 0.036, 0.35, 2.7], "900 K": [0.0021, 0.021, 0.21, 1.8]}, "conductivity_over_relaxation_time_by_axis_1e18_per_ohm_m_s": {"a": {"300 K": [0.011, 0.11, 0.98, 5.1], "600 K": [0.0042, 0.042, 0.4, 3.0], "900 K": [0.0023, 0.023, 0.23, 2.0]}, "c": {"300 K": [0.0041, 0.041, 0.4, 3.1], "600 K": [0.0024, 0.024, 0.24, 2.1], "900 K": [0.0017, 0.017, 0.17, 1.5]}}, "fermi_level_below_the_valence_band_top_eV": {"300 K": [-0.13, -0.07, -0.01, 0.08], "600 K": [-0.34, -0.22, -0.1, 0.03], "900 K": [-0.58, -0.4, -0.23, -0.04]}, "conductivity_mass_in_electron_masses": {"300 K": [3.3, 3.3, 3.6, 6.3], "600 K": [7.8, 7.8, 8.1, 10], "900 K": [13, 13, 14, 15]}, "seebeck_mass_in_electron_masses": {"300 K": [2.6, 2.6, 2.7, 3.1], "600 K": [3.4, 3.4, 3.4, 3.5], "900 K": [3.7, 3.7, 3.7, 3.8]}, "highest_power_factor_over_relaxation_time_1e10_W_per_m_K2_s": {"300 K": 4.7, "600 K": 7.4, "900 K": 8.7}, "doping_at_that_power_factor_per_cm3": {"300 K": 2e+20, "600 K": 8e+20, "900 K": 1e+21}, "seebeck_coefficient_at_that_power_factor_microvolt_per_K": {"300 K": 167, "600 K": 182, "900 K": 219}, "gap_of_these_bands_eV": 6.55}, "ground_state": {"method": "r²SCAN", "program": "dft", "energy_above_hull_meV_per_atom": 0, "magnetic_order": "none"}, "notes_on_the_results": {"notes": ["The bands are r²SCAN's, corrected by a fit to HSE06's own levels at 18 k-points. Near the edges the fit misses a point that is left out of it by about 2 meV, on average.", "The bands have a gap of 6.55 eV, against a gap of 5.06 eV in r²SCAN with spin–orbit coupling.", "Within 0.3 eV of their top, the valence bands have maxima at Γ (one valley), at Γ (one valley, 0.10 eV lower), at Γ (one valley, 0.13 eV lower), at the zone-boundary point k = (0, 0, 1.5) (one valley, 0.15 eV lower) and further off at other points. Here k is in the reciprocal axes of the conventional cell. Valleys with a barrier of under 15 meV between them count as one.", "The highest power factor is sought among the dopings of 10¹⁷ to 10²¹ per cm³ that give the coefficient the carriers' own sign, and leave the Fermi level within 0.5 eV of the gap. At 900 K it is still rising at one of those limits."]}, "run_times": {"this_property": ["r²SCAN+SOC single point with band energies, 3 runs (34 atoms, 25 k-points): from 14 s (bands at 4 k-points) to 46 s (bands at 36 k-points) on 16 vCPUs (AMD EPYC), summing to 86 s.", "Gaussian-process model of a hybrid's correction to the bands, 2 runs: 1 s each on 4 vCPUs (AMD EPYC).", "HSE06+SOC single point with band energies, 2 runs (34 atoms, 2×2×2 k-mesh, bands at 7 k-points, light settings): 2.8 min each on 32 vCPUs (AMD EPYC).", "BoltzTraP2, band interpolation and Boltzmann transport (34 atoms, 30 bands, 16 irreducible k-points): 6 s on 4 vCPUs (AMD EPYC).", "BoltzTraP2, band interpolation and search for valleys (34 atoms, 30 bands, 16 irreducible k-points): 2 s on 4 vCPUs (AMD EPYC).", "Together these used 3.3 vCPU-hours."]}}